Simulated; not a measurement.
{"formula": "Si2CN4", "space_group": "Aea2", "property": "a dopant's or impurity's charge states, levels and formation energy", "of": {"defect": "interstitial Au"}, "series": ["Guests between the atoms in Si2CN4 (Aea2)", "Au between the atoms in different crystals"], "results": {"r²SCAN": {"method": {"name": "r²SCAN supercell at one k-point, searched from several starting structures in PBEsol, corrected for its size, and set against HSE06's band edges, with the energies of the states that are stable or nearly so from a larger supercell of 168 atoms", "program": "VASP 6.6.1 for the supercells and the alignment of the band edges, and our DFT code for the host's permittivities, gap in HSE06 and competing phases, with our own scripts for the search, the relaxations and the size correction", "known_error": "As it's run here, against 10 measured levels of interstitials (all in Si or Ge), this method was 0.08 eV off on average, or 7% of the gap (18% at worst), where guessing mid-gap is 27% off. Any that it didn't find in the gap (2) count as at its edge. That passed our mark. As it's run here, against 33 measured levels of 4d and 5d metals on a site (21 in Si or Ge), this method was 0.18 eV off on average, or 14% of the gap (35% at worst), and mostly too high, where guessing mid-gap is 26% off. Any that it didn't find in the gap (5) count as at its edge. That passed our mark. The tests of the method as it's run here weren't blind: the calculation, and our rules for which values count, were refined after results on those cases had been seen, though nothing was fitted to them. Formation energies were checked only for 8 interstitial 3d metals in Si, and were 0.43 eV (16%) from measured ones on average, and mostly too low.", "formation_energies": "They are VASP's, all raised by 0.04 eV, which is our DFT code's difference from it on single points at a charge of −1, each with its own elements. That is because VASP's PAW files here are lighter."}, "values": {"host_band_gap_in_HSE06_eV": 5.77, "stable_charges": [2, 1, 0, -1, -2, -3], "transition_levels": [{"charges": "+2/+1", "above_valence_band_eV": 0.2, "below_conduction_band_eV": 5.57}, {"charges": "+1/0", "above_valence_band_eV": 2.88, "below_conduction_band_eV": 2.9}, {"charges": "0/-1", "above_valence_band_eV": 2.88, "below_conduction_band_eV": 2.89}, {"charges": "-1/-2", "above_valence_band_eV": 4.67, "below_conduction_band_eV": 1.1}, {"charges": "-2/-3", "above_valence_band_eV": 4.67, "below_conduction_band_eV": 1.1}], "formation_energy_with_fermi_level_at_valence_band_top_eV": {"+3": 1.02, "+2": 0.6, "+1": 0.8, "0": 3.67, "-1": 6.56, "-2": 11.22, "-3": 15.89, "-4": 22.4}, "formation_energy_with_fermi_level_in_mid_gap_eV": 3.67, "growth_for_these_energies": {"favours_the_defect": "most", "chemical_potentials_from_elements_at_0_K_eV": {"Au": 0.0}, "in_equilibrium_with": ["elemental Au"]}, "unpaired_electrons": {"+2": 1, "+1": 0, "0": 1, "-1": 0, "-2": 1, "-3": 0}, "capture_of_a_carrier": {"charge_before": 0, "captures": "electron", "zero_phonon_line_eV": 2.89, "relaxation_energy_eV": 0.75, "mean_phonon_energy_meV": 99, "huang_rhys_factor": 7.6, "classical_barrier_to_nonradiative_capture_eV": 1.52, "emission_peak_if_radiative_eV": 2.14, "emission_width_at_300_K_eV": 0.66}}, "bader_charges": {"method": "Bader's partition of r²SCAN's density in our DFT code, on VASP's structures and spins, in units of e. They are usually much smaller than formal charges.", "by_the_cell's_charge": {"+2": {"guest": 0.77, "nearest_neighbours": [{"element": "N", "count": 5, "mean_charge": -1.78, "in_the_perfect_crystal": -1.93}]}, "+1": {"guest": 0.45, "nearest_neighbours": [{"element": "N", "count": 2, "mean_charge": -1.65, "in_the_perfect_crystal": -1.81}]}, "0": {"guest": 0.26, "nearest_neighbours": [{"element": "C", "count": 1, "mean_charge": 1.45, "in_the_perfect_crystal": 1.94}, {"element": "N", "count": 1, "mean_charge": -1.71, "in_the_perfect_crystal": -1.81}]}, "−1": {"guest": -0.06, "nearest_neighbours": [{"element": "C", "count": 1, "mean_charge": 1.31, "in_the_perfect_crystal": 1.94}]}, "−2": {"guest": -0.06, "nearest_neighbours": [{"element": "C", "count": 2, "mean_charge": 1.28, "in_the_perfect_crystal": 1.94}]}, "−3": {"guest": 0.02, "nearest_neighbours": [{"element": "C", "count": 1, "mean_charge": 1.09, "in_the_perfect_crystal": 1.94}, {"element": "N", "count": 1, "mean_charge": -1.7, "in_the_perfect_crystal": -1.81}]}}}, "second_code": {"method": "Our DFT code repeated the stable states in r²SCAN as single points on VASP's structures and spins, with its own PAW files and its own energies of the elements. It then searched each for a lower electronic state, with the spin free and the atoms held. The structures, the band edges, any change in a larger supercell and any hydrogen-like estimate are taken from the first calculation, so those aren't checked.", "levels_above_valence_band": {"(+2/+1)": {"VASP_eV": 0.2, "dft_eV": 0.21, "difference_as_percent_of_the_gap": 0.3}, "(+1/0)": {"VASP_eV": 2.88, "dft_eV": 2.92, "difference_as_percent_of_the_gap": 0.8}, "(0/−1)": {"VASP_eV": 2.88, "dft_eV": 2.88, "difference_as_percent_of_the_gap": 0.0}, "(−1/−2)": {"VASP_eV": 4.67, "dft_eV": 4.69, "difference_as_percent_of_the_gap": 0.4}, "(−2/−3)": {"VASP_eV": 4.67, "dft_eV": 4.69, "difference_as_percent_of_the_gap": 0.5}}, "formation_energy_from_the_elements_in_mid_gap": {"VASP_eV": 3.63, "dft_eV": 3.67, "difference_as_percent": 1.2}, "search_by_charge": {"+2": "It found no state more than 0.05 eV lower.", "+1": "It found no state more than 0.05 eV lower.", "0": "It found no state more than 0.05 eV lower.", "−1": "It found no state more than 0.05 eV lower.", "−2": "It found no state more than 0.05 eV lower.", "−3": "It found no state more than 0.05 eV lower."}}, "g0w0": {"method": "Our DFT code ran G₀W₀ from r²SCAN, without spin–orbit coupling, on the host's own cell, with a k-mesh of 3×3×3, and on the defect's closed shells, with the supercell's 84 sites and one k-point. A closed shell's quasiparticle gives the level with the atoms held, and our own code corrects that for the cell's size, taking its charge as a point. VASP's energy of the relaxation that follows is added where an electron leaves, and subtracted where one arrives. A level that takes several electrons at once is the mean of its steps. These levels weren't converged in the cell's size or checked against measurements, and a d or f level can depend strongly on the functional from which G₀W₀ starts.", "host's_gap_eV": 7.07, "levels": {"(+2/+1)": {"r²SCAN's_level_as_percent_of_HSE06's_gap": 3, "G₀W₀'s_level_above_its_valence_band_eV": 0.01, "as_percent_of_its_gap": 0, "steps": [{"from_charge": 1, "to_charge": 2, "G₀W₀'s_level_with_the_atoms_held_eV": -0.45, "r²SCAN's_relaxation_energy_eV": 0.45, "change_in_a_larger_supercell_eV": 0.02}]}, "(+1/0)": {"r²SCAN's_level_as_percent_of_HSE06's_gap": 50, "G₀W₀'s_level_above_its_valence_band_eV": 3.54, "as_percent_of_its_gap": 50, "steps": [{"from_charge": 1, "to_charge": 0, "G₀W₀'s_level_with_the_atoms_held_eV": 5.33, "r²SCAN's_relaxation_energy_eV": 1.82, "change_in_a_larger_supercell_eV": 0.03}]}, "(0/−1)": {"r²SCAN's_level_as_percent_of_HSE06's_gap": 50, "G₀W₀'s_level_above_its_valence_band_eV": 3.48, "as_percent_of_its_gap": 49, "steps": [{"from_charge": -1, "to_charge": 0, "G₀W₀'s_level_with_the_atoms_held_eV": 2.75, "r²SCAN's_relaxation_energy_eV": 0.73, "change_in_a_larger_supercell_eV": 0.01}]}, "(−2/−3)": {"r²SCAN's_level_as_percent_of_HSE06's_gap": 81, "G₀W₀'s_level_above_its_valence_band_eV": 5.3, "as_percent_of_its_gap": 75, "steps": [{"from_charge": -3, "to_charge": -2, "G₀W₀'s_level_with_the_atoms_held_eV": 4.31, "r²SCAN's_relaxation_energy_eV": 1.02, "change_in_a_larger_supercell_eV": -0.03}]}}}}, "HSE06": {"method": {"name": "HSE06 supercell at one k-point, with the atoms relaxed from where r²SCAN left them after a search in PBEsol, and corrected for its size, with r²SCAN's changes of energy in a larger supercell of 168 atoms", "program": "Our DFT code, after the semilocal runs in VASP 6.6.1, with our own scripts for the search, the relaxations and the size correction", "known_error": "As it's run here, against 9 measured levels of interstitials (all in Si or Ge), this method was 0.13 eV off on average, or 12% of the gap (28% at worst), where guessing mid-gap is 26% off. Any that it didn't find in the gap (2) count as at its edge. That missed our pass mark, since it lacked over a fifth of the levels. It gave no value for 1 more. As it's run here, against 33 measured levels of 4d and 5d metals on a site (21 in Si or Ge), this method was 0.12 eV off on average, or 10% of the gap (32% at worst), and mostly too high, where guessing mid-gap is 26% off. Any that it didn't find in the gap (6) count as at its edge. That passed our mark. The tests of the method as it's run here weren't blind: the calculation, and our rules for which values count, were refined after results on those cases had been seen, though nothing was fitted to them."}, "values": {"host_band_gap_eV": 5.78, "stable_charges": [2, 1, -1, -3], "further_charges_may_be_stable": true, "transition_levels": [{"charges": "+2/+1", "above_valence_band_eV": 0.06, "below_conduction_band_eV": 5.72}, {"charges": "+1/-1", "above_valence_band_eV": 3.03, "below_conduction_band_eV": 2.76}, {"charges": "-1/-3", "above_valence_band_eV": 4.64, "below_conduction_band_eV": 1.14}]}}, "DD-RSH-CAM": {"method": {"name": "DD-RSH-CAM supercell at one k-point, with the atoms relaxed from where r²SCAN left them after a search in PBEsol, and corrected for its size, with r²SCAN's changes of energy in a larger supercell of 168 atoms", "program": "Our DFT code, after the semilocal runs in VASP 6.6.1, with our own scripts for the search, the relaxations and the size correction", "known_error": "As it's run here, against 9 measured levels of interstitials (all in Si or Ge), this method was 0.23 eV off on average, or 20% of the gap (54% at worst), and mostly too high, where guessing mid-gap is 26% off. Any that it didn't find in the gap (2) count as at its edge. That missed our pass mark, since it lacked over a fifth of the levels. It gave no value for 1 more. As it's run here, against 31 measured levels of 4d and 5d metals on a site (21 in Si or Ge), this method was 0.17 eV off on average, or 13% of the gap (32% at worst), and mostly too high, where guessing mid-gap is 25% off. Any that it didn't find in the gap (6) count as at its edge. That passed our mark. It gave no value for 2 more. The tests of the method as it's run here weren't blind: the calculation, and our rules for which values count, were refined after results on those cases had been seen, though nothing was fitted to them."}, "values": {"host_band_gap_eV": 7.46, "stable_charges": [3, 2, 1, -1, -3, -5], "further_charges_may_be_stable": true, "transition_levels": [{"charges": "+3/+2", "above_valence_band_eV": 0.08, "below_conduction_band_eV": 7.37}, {"charges": "+2/+1", "above_valence_band_eV": 0.76, "below_conduction_band_eV": 6.69}, {"charges": "+1/-1", "above_valence_band_eV": 4.15, "below_conduction_band_eV": 3.3}, {"charges": "-1/-3", "above_valence_band_eV": 5.78, "below_conduction_band_eV": 1.68}, {"charges": "-3/-5", "above_valence_band_eV": 7.43, "below_conduction_band_eV": 0.03}]}}}, "agreement": "The functionals r²SCAN, HSE06 and DD-RSH-CAM agree that this defect can turn positive (a donor level) or negative (an acceptor level), but not on its charges: in r²SCAN it is stable at a charge of +2, +1, 0, −1, −2 and −3; in HSE06 at +2, +1, −1 and −3; in DD-RSH-CAM at +3, +2, +1, −1, −3 and −5. A level counts here however deep it is, and needn't dope the crystal. Further charges may be stable in HSE06 and DD-RSH-CAM. Of the levels that can be compared, (+2/+1) differs most: r²SCAN, HSE06 and DD-RSH-CAM put it 3%, 1% and 10% of the way up their gaps, and differ by 9% of the gap. These results aren't independent: the hybrids start from r²SCAN's structures and spins, or from each other's, and try no other charge, and r²SCAN takes HSE06's band edges.", "formation_energy_from_the_elements_in_mid_gap": {"about": "The guest comes from its element at 0 K, and any atom that it replaces returns to its own, so no compound limits their chemical potentials. The Fermi level is in the middle of HSE06's gap, and each method has its own lowest charge there. The elements have r²SCAN's structures and magnetic orders in each method, but for weak moments and moves worth under 0.05 eV, and any change that r²SCAN found in a larger supercell is added in each. Unless it's noted otherwise, the r²SCAN and rev-vdW-DF2 values are VASP's, shifted by our DFT code's difference from it on single points in r²SCAN. The HSE06 value comes from the same code and supercells as its levels, with no dispersion forces. The rev-vdW-DF2 value comes from single points in VASP on r²SCAN's structures and spins, at each charge within 0.5 eV of the lowest in r²SCAN. HSE06's and rev-vdW-DF2's formation energies haven't been checked against measurements. The charge in mid-gap is −1 in r²SCAN, +1 in HSE06, −1 in rev-vdW-DF2.", "r²SCAN": {"program": "VASP, shifted towards our DFT code", "charge": -1, "energy_eV": 3.67}, "HSE06": {"program": "our DFT code", "charge": 1, "energy_eV": 3.7, "by_charge_with_fermi_level_at_valence_band_top_eV": {"+2": 0.74, "+1": 0.81, "−1": 6.86, "−3": 16.15}}, "rev-vdW-DF2": {"program": "VASP, shifted towards our DFT code", "charge": -1, "energy_eV": 3.28}, "agreement": {"on_the_sign": "they agree", "spread_eV": 0.42, "spread_as_percent_of_the_mean_size": 12}}, "explaining_quantities": {"about": "These are for the first supercell, and the charges that came out stable, except those whose energy is only an estimate. Each functional relaxes from the last one's structure, and stops once it's predicted to gain under 8 meV more (16 in r²SCAN, after its first step), so distances may be a few hundredths of an Å off its own minimum, or still the last one's. One k-point can split bonds that should be equal, by as much as 6% for a soft centre in a narrow gap, and so a splitting of that size doesn't show a real distortion. A guest's move off its site may be false too. Orbitals are Kohn–Sham ones at the supercell's one k-point, which misses the band edges, and count from that functional's own valence-band top with no correction for the cell's charge, so they aren't transition levels. The nearest atoms needn't all be bonded.", "host_band_edges_on_r²SCAN's_structure_with_the_mean_potentials_aligned": {"r²SCAN": {"valence_band_top_eV": 0.0, "conduction_band_bottom_eV": 4.94}, "HSE06": {"valence_band_top_eV": -0.61, "conduction_band_bottom_eV": 5.17}}, "host_static_permittivity_in_r²SCAN_principal_values": [5.0, 5.1, 8.9], "r²SCAN": {"moments_and_shares": "within VASP's atomic spheres", "by_charge": {"+2": {"nearest_atoms_Å": {"N": [2.15, 2.2, 2.3, 2.35, 2.6], "C": [2.69]}, "largest_move_of_a_host_atom_Å": 0.5, "the_cell's_moment_μB": 1, "moment_on_the_guest_μB": 0.41, "highest_filled_orbital": {"eV": 0.06, "percent_on_the_guest": 39}, "lowest_empty_orbital": {"eV": 0.75, "percent_on_the_guest": 51}}, "+1": {"nearest_atoms_Å": {"N": [2.09, 2.15, 2.68], "C": [2.57]}, "largest_move_of_a_host_atom_Å": 0.53, "the_cell's_moment_μB": 0, "highest_filled_orbital": {"eV": 0.09, "percent_on_the_guest": 47}, "lowest_empty_orbital": {"eV": 3.78, "percent_on_the_guest": 48}}, "0": {"nearest_atoms_Å": {"C": [2.11, 2.59], "N": [2.37, 2.72]}, "largest_move_of_a_host_atom_Å": 0.36, "the_cell's_moment_μB": 1, "moment_on_the_guest_μB": 0.25, "highest_filled_orbital": {"eV": 1.37, "percent_on_the_guest": 45}, "lowest_empty_orbital": {"eV": 2.12, "percent_on_the_guest": 47}}, "-1": {"nearest_atoms_Å": {"C": [2.04, 2.63], "N": [2.53, 2.8]}, "largest_move_of_a_host_atom_Å": 0.41, "the_cell's_moment_μB": 0, "highest_filled_orbital": {"eV": 1.95, "percent_on_the_guest": 48}, "lowest_empty_orbital": {"eV": 5.03, "percent_on_the_guest": 4}}, "-2": {"nearest_atoms_Å": {"C": [2.1, 2.11, 2.86], "N": [2.87]}, "largest_move_of_a_host_atom_Å": 0.4, "the_cell's_moment_μB": 1, "moment_on_the_guest_μB": 0.05, "highest_filled_orbital": {"eV": 2.76, "percent_on_the_guest": 13}, "lowest_empty_orbital": {"eV": 3.53, "percent_on_the_guest": 15}}, "-3": {"nearest_atoms_Å": {"C": [1.98, 2.86], "N": [2.12, 2.85]}, "largest_move_of_a_host_atom_Å": 1.29, "the_cell's_moment_μB": 0, "highest_filled_orbital": {"eV": 2.43, "percent_on_the_guest": 27}, "lowest_empty_orbital": {"eV": 4.34, "percent_on_the_guest": 3}}}}, "HSE06": {"moments_and_shares": "Hirshfeld's and Voronoi's, in our DFT code", "by_charge": {"+2": {"nearest_atoms_Å": {"N": [2.14, 2.18, 2.28, 2.33, 2.57]}, "largest_move_of_a_host_atom_Å": 0.49, "the_cell's_moment_μB": 1, "moment_on_the_guest_μB": 0.44, "highest_filled_orbital": {"eV": 0.13, "percent_on_the_guest": 27}, "lowest_empty_orbital": {"eV": 1.76, "percent_on_the_guest": 42}}, "+1": {"nearest_atoms_Å": {"N": [2.08, 2.14, 2.62], "C": [2.58]}, "largest_move_of_a_host_atom_Å": 0.52, "the_cell's_moment_μB": 0, "highest_filled_orbital": {"eV": 0.19, "percent_on_the_guest": 39}, "lowest_empty_orbital": {"eV": 4.9, "percent_on_the_guest": 26}}, "-1": {"nearest_atoms_Å": {"C": [2.03, 2.6], "N": [2.48, 2.77]}, "largest_move_of_a_host_atom_Å": 0.39, "the_cell's_moment_μB": 0, "highest_filled_orbital": {"eV": 2.25, "percent_on_the_guest": 34}, "lowest_empty_orbital": {"eV": 5.9, "percent_on_the_guest": 1}}, "-3": {"nearest_atoms_Å": {"C": [1.97, 2.87], "N": [2.11, 2.82]}, "largest_move_of_a_host_atom_Å": 1.28, "the_cell's_moment_μB": 0, "highest_filled_orbital": {"eV": 2.59, "percent_on_the_guest": 22}, "lowest_empty_orbital": {"eV": 5.31, "percent_on_the_guest": 4}}}}, "DD-RSH-CAM": {"moments_and_shares": "Hirshfeld's and Voronoi's, in our DFT code", "by_charge": {"+3": {"nearest_atoms_Å": {"N": [2.05, 2.05, 2.08, 2.12]}, "largest_move_of_a_host_atom_Å": 0.65, "the_cell's_moment_μB": 0, "highest_filled_orbital": {"eV": -0.15, "percent_on_the_guest": 0}, "lowest_empty_orbital": {"eV": 3.1, "percent_on_the_guest": 35}}, "+2": {"nearest_atoms_Å": {"N": [2.14, 2.18, 2.3, 2.33, 2.55], "C": [2.66]}, "largest_move_of_a_host_atom_Å": 0.44, "the_cell's_moment_μB": 1, "moment_on_the_guest_μB": 0.48, "highest_filled_orbital": {"eV": -0.07, "percent_on_the_guest": 16}, "lowest_empty_orbital": {"eV": 3.43, "percent_on_the_guest": 45}}, "+1": {"nearest_atoms_Å": {"N": [2.12, 2.2, 2.61], "C": [2.57]}, "largest_move_of_a_host_atom_Å": 0.42, "the_cell's_moment_μB": 0, "highest_filled_orbital": {"eV": 0.14, "percent_on_the_guest": 36}, "lowest_empty_orbital": {"eV": 6.48, "percent_on_the_guest": 33}}, "-1": {"nearest_atoms_Å": {"C": [2.03, 2.6], "N": [2.5, 2.78]}, "largest_move_of_a_host_atom_Å": 0.39, "the_cell's_moment_μB": 0, "highest_filled_orbital": {"eV": 2.66, "percent_on_the_guest": 34}, "lowest_empty_orbital": {"eV": 7.57, "percent_on_the_guest": 2}}, "-3": {"nearest_atoms_Å": {"C": [1.97, 2.83], "N": [2.1, 2.81]}, "largest_move_of_a_host_atom_Å": 1.25, "the_cell's_moment_μB": 0, "highest_filled_orbital": {"eV": 2.89, "percent_on_the_guest": 24}, "lowest_empty_orbital": {"eV": 6.99, "percent_on_the_guest": 4}}, "-5": {"nearest_atoms_Å": {"C": [2.06, 2.07, 2.12, 2.13]}, "largest_move_of_a_host_atom_Å": 0.61, "the_cell's_moment_μB": 0, "highest_filled_orbital": {"eV": 3.42, "percent_on_the_guest": 6}, "lowest_empty_orbital": {"eV": 7.78, "percent_on_the_guest": 0}}}}}, "structure": {"host": {"relaxed_in": "r²SCAN", "relaxed_by": "our DFT code", "cell": {"a": 5.467, "b": 13.926, "c": 4.85}, "sites": [["Si", "8b", 0.097, 0.2023, 0], ["C", "4a", 0, 0, 0.0491], ["N", "8b", 0.0282, 0.0856, 0.0553], ["N", "8b", 0.1257, 0.228, 0.6543]], "starting_structure": "a calculated one from the Materials Project"}, "defect_in_r²SCAN": {"supercell_vectors_Å": [[10.935, 0.0, 0.0], [5.467, -6.963, -7.274], [5.467, 6.963, -7.274]], "the_16_nearest_atoms_from_the_guest_by_charge_Å": {"+2": [["N", -0.23, -0.13, -2.14], ["N", -0.24, -0.15, 2.18], ["N", 2.29, -0.11, 0.07], ["N", -2.35, -0.03, 0.11], ["N", -0.97, -2.32, 0.66], ["C", -0.16, 1.07, -2.46], ["C", 2.52, 1.11, 0.07], ["C", -0.17, 1.04, 2.54], ["Si", -2.42, -1.77, -0.13], ["Si", -0.77, -1.84, 2.3], ["C", -2.87, 1.09, 0.1], ["Si", -0.76, -1.78, -2.54], ["Si", 0.3, -3.23, -0.13], ["N", 0.43, -2.78, -1.79], ["N", 1.78, -2.75, 0.64], ["Si", 2.95, -1.75, -0.13]], "+1": [["N", -0.2, -0.21, -2.07], ["N", -0.23, -0.2, 2.13], ["C", -0.14, 1.01, -2.36], ["N", -0.92, -2.41, 0.71], ["C", -0.1, 0.98, 2.52], ["N", 2.85, -0.2, 0.26], ["N", -2.87, -0.32, 0.29], ["C", 2.72, 0.99, 0.19], ["Si", -2.42, -1.93, -0.04], ["Si", -0.7, -1.9, 2.34], ["C", -3.0, 0.88, 0.22], ["Si", -0.69, -1.86, -2.47], ["Si", 0.38, -3.27, -0.06], ["N", -0.06, 2.18, -2.56], ["N", 0.51, -2.84, -1.73], ["N", 2.59, 2.19, 0.18]], "0": [["C", 0.05, 0.36, 2.08], ["N", 0.22, -0.73, -2.24], ["C", 0.13, 0.46, -2.55], ["N", 0.31, -0.79, 2.58], ["C", -2.79, 0.47, -0.09], ["N", -0.16, 1.55, 2.47], ["N", 0.81, -2.77, 0.47], ["C", 2.96, 0.36, -0.04], ["N", 2.88, -0.85, 0.0], ["N", -2.94, -0.73, -0.1], ["N", -2.69, 1.67, -0.03], ["N", 0.03, 1.63, -2.79], ["Si", 0.63, -2.39, 2.17], ["Si", 2.34, -2.44, -0.27], ["N", 3.06, 1.56, -0.03], ["N", -0.61, 3.55, 0.45]], "-1": [["C", 0.04, 0.25, 2.03], ["N", 0.2, -0.86, -2.38], ["C", 0.11, 0.34, -2.61], ["N", 0.29, -0.87, 2.65], ["C", -2.85, 0.36, -0.07], ["N", -0.17, 1.42, 2.57], ["C", 2.97, 0.23, -0.03], ["N", 0.8, -2.89, 0.5], ["N", 2.94, -0.98, 0.0], ["N", -3.04, -0.83, -0.08], ["N", -2.79, 1.57, -0.01], ["N", 0.03, 1.52, -2.82], ["Si", 0.6, -2.44, 2.19], ["N", 3.1, 1.43, -0.01], ["Si", 2.31, -2.54, -0.26], ["N", -0.64, 3.43, 0.48]], "-2": [["C", -0.04, -0.07, -2.1], ["C", -0.02, -0.04, 2.11], ["C", 2.86, -0.13, 0.01], ["N", 0.1, -1.25, -2.58], ["C", -2.93, -0.01, 0.04], ["N", -0.21, 1.1, 2.71], ["N", -0.26, 1.04, -2.74], ["N", 0.16, -1.2, 2.68], ["N", 2.81, -1.34, 0.03], ["N", -2.91, 1.2, 0.1], ["N", -0.76, 3.1, 0.57], ["N", 3.08, 1.06, 0.05], ["N", -3.06, -1.21, 0.05], ["N", 0.67, -3.23, 0.56], ["Si", -0.56, 2.66, 2.26], ["Si", -2.28, 2.75, -0.19]], "-3": [["C", 1.48, -0.38, 1.25], ["N", -1.53, 0.55, -1.37], ["N", 2.22, 0.66, 1.66], ["C", -2.07, -0.59, -1.88], ["N", -1.65, -1.78, -1.57], ["N", 1.73, -1.62, 1.66], ["Si", -1.7, 2.23, -1.39], ["N", -0.44, 3.19, -0.56], ["Si", 2.18, 2.26, 1.2], ["Si", -0.72, -3.13, -1.35], ["Si", 1.13, -3.1, 1.17], ["N", 0.87, -3.46, -0.55], ["N", 2.32, 2.73, -0.51], ["N", -1.79, 2.72, 1.91], ["Si", -0.54, 3.63, 1.12], ["C", 1.64, -0.44, -3.48]]}}}, "notes": {"on all the methods": ["Charges from +3 to −5 were calculated, in a supercell of 84 atoms whose images lie 10.9 Å apart. There, at one mean-value k-point, away from Γ, VASP relaxed 259 defect structures with PBEsol, and then, with r²SCAN, the best at each charge that the defect held. A relaxation stops, often at its first step in the second functional, once it is predicted to gain under 4 meV more in the first or 8 meV in the second (16 after its first step), and that gain is counted. One that runs out of steps may have up to 50 meV left. The size correction (after Kumagai and Oba) uses a static permittivity of 5.0 to 8.9 by axis. Of the structures in PBEsol, 176 began from random places, at charges of +3, +2, +1, 0, −1, −2, −3 and −4, and 13 of these came to no usable end. An earlier best structure at each such charge was also relaxed further in PBEsol, towards a tolerance of 0.2 meV. Where PBEsol left other forms near the best there, the lowest few were relaxed in r²SCAN too. Last, 17 in PBEsol began from the best structure of a nearby charge. That stage, with its finds carried to nearby charges, lowered the first supercell's own state by 0.55 eV at −3.", "Only its likeliest places and some random ones were calculated, so a lower one may have been missed.", "A guest that takes a host atom's site, and leaves that atom between the others, can count as this defect too, but the search often misses such forms. The values aren't compared with those of the two as separate defects, which may cost less.", "Only the nearest neighbours are listed, so longer bonds may be left out.", "Every value leaves out spin–orbit coupling, which in r²SCAN hardly changes the host's gap. It is strong in the 5d shell of Au, so any level or spin that involves that shell is less sure.", "The host was relaxed with its symmetry kept. On a coarser k-mesh that both codes took, VASP's gap with the supercell's PAW files differs from our DFT code's in HSE06 by +0.001 eV (+0.0%), and in DD-RSH-CAM by +0.026 eV (+0.4%).", "DD-RSH-CAM's share of exact exchange comes from the electronic permittivity in r²SCAN, and wasn't made self-consistent. Fitted to the screening in the random-phase approximation on r²SCAN's bands, its inverse range is 1.31 Å⁻¹.", "The search can still miss a lower structure. In 91 settled defects of a random sample, twelve further random starting structures at each charge that they held lowered the least energy at some Fermi level by over 0.1 eV in 11, in r²SCAN's first supercell. The median of those falls was 0.4 eV (17% of the gap), and the largest 1.9 eV. Counting unstable charges too, 27 of 424 states fell by over 0.1 eV. This record's search had one more round than was tested there, and how often that still misses a structure wasn't measured.", "To scale any error here, 0.1 eV is 1.7% of this crystal's gap in HSE06. The tests and other runs of ours that the methods' notes cite mostly used earlier builds of the programs."], "on r²SCAN": ["Aligned by the mean electrostatic potential, HSE06's valence-band top lies 0.61 eV below r²SCAN's, and its conduction-band bottom 0.23 eV above r²SCAN's, whose gap is 4.94 eV with the supercell's settings. Unless it is said below, a deep level stays put while those edges move, so its depth changes by that edge's shift.", "With r²SCAN, VASP also relaxed the states that are stable or nearly so in a larger supercell, of 168 atoms whose images lie 13.9 Å apart, and corrected them likewise. That changed their energies by −0.04 eV at +2, −0.03 eV at +1, +0.01 eV at 0, +0.01 eV at −1, −0.09 eV at −2 and −0.12 eV at −3. The results include those changes, while the structures and the relaxation that follows a capture are the first cell's. Any other charge takes the change of the nearest one that was repeated. Counting from the valence-band top, the first cell alone gave (+2/+1) at 0.18 eV; (+1/0) at 2.84 eV; (0/−1) at 2.88 eV; (−1/−3) at 4.74 eV. A still larger cell might move (−1/−2) by up to as much again, either way.", "At a charge of +2, with one unpaired electron and 46% of the atoms' spin on one Au, it has 5 N at 2.15 to 2.60 Å. At a charge of +1, it has 2 N at 2.09 to 2.15 Å. At a charge of 0, with one unpaired electron and 85% of the atoms' spin on one Au and two N, it has 1 C at 2.11 Å and 1 N at 2.37 Å. At a charge of −1, it has 1 C at 2.04 Å. At a charge of −2, with one unpaired electron and 94% of the atoms' spin on two C, four N and one Au, it has 2 C at 2.11 Å.", "At a charge of 0 the defect can capture an electron from the conduction-band bottom, which frees 2.89 eV. The atoms then move, by 2.0 amu^½ Å in mass-weighted distance, and give 0.75 eV to phonons, so the emission peaks at 2.14 eV. Of that relaxation, 0.26 eV is the correction for the cell's size, mostly for the ions' polarisation beyond it. The motion and its forces are only those within the cell. By the forces that set off that motion, the phonons' mean energy is 99 meV, and so the Huang–Rhys factor is 7.6. That makes the band 0.64 eV wide at half its height in the cold, and 0.66 eV at 300 K. The two states' parabolas cross 1.5 eV up, which is the classical barrier to capture without light. Any error in HSE06's gap passes into these energies. Stiff modes rule the phonons' mean energy, so the Huang–Rhys factor is a lower bound. This isn't the light of a transition within Au's own d or f shells, which wasn't calculated. The electron is taken from its band's edge, though by this method it first traps itself in this crystal, by 1.38 eV, which would lower the zero-phonon line by as much. In our tests of an earlier version of this method in GaN, emission peaks were 0.15 to 0.9 eV too low, or 4 to 26% of its gap.", "At a charge of −5 at least one starting structure didn't settle, or moved atoms too far out for this cell, and is left out. Where Au has a partly filled d or f shell, its levels are less sure, since r²SCAN misplaces such a shell. That near the valence-band top, and at so high a charge, (+2/+1) may not lie in the gap at all, given the error of the correction for the cell's size.", "With the Fermi level at the valence-band top, the formation energy is 28.51 eV at a charge of −5. By these runs that charge is never stable, and in a larger cell the defect may not keep it.", "With the Fermi level less than 0.47 eV below the conduction-band bottom its energy is below zero, so it would form until it had pushed the Fermi level back.", "At a charge of +3, where it isn't stable, the last carriers may be the band's own, which only so small a cell holds near the defect. The size correction reaches 3.8 eV in the first supercell, so the energy at a charge of +3, +2, −3 and −4 is less sure. The level (+2/+1) lies inside r²SCAN's own valence band, and would leave the gap if it moved with that edge to HSE06's. By this method, the last hole at a charge of +2 is bound hardly more deeply, if at all, than one that traps itself in the perfect crystal, which gains 0.30 eV with its self-interaction avoided. So it may belong or pass to the host, and that charge may not be stable. By this method, the last electron at a charge of −2 and −3 is bound hardly more deeply, if at all, than one that traps itself in the perfect crystal, which gains 1.38 eV with its self-interaction avoided. So it may belong or pass to the host, and those charges may not be stable. The charges 0 and −2 are stable by 0.01 eV at most, which is within this method's error, so they may not all be stable. Its structure at a charge of −3 isn't described here, and may differ by bonds that are broken or made. HSE06 often makes so wide a gap too narrow, by a few tenths of an eV or, in the widest, by over 2 eV, so levels may lie further from one edge or both than is given, and one just inside the true gap may be missed. The edges' error also passes into the formation energies of charged states, and of those with a shallow or localised carrier.", "The chemical potentials rest on energies at 0 K in r²SCAN, by our DFT code, of the elements, the host and any competing phases, each relaxed within its symmetry and searched for lower magnetic states in small cells. Those phases were picked from lists of known and predicted crystals by earlier calculations and learned potentials' estimates, so one may have been missed. Unmeasured cells that seem to be only the host with a little of the guest weren't counted."], "on HSE06": ["Our DFT code then relaxed the perfect cell and nine of the defect's structures in HSE06, on the same lattice. The perfect cell's atoms moved by up to 0.01 Å, which gained 0.07 eV, and the defect's structures were given the same moves beforehand. The valence-band top and the gap of 5.78 eV are HSE06's by our DFT code for the crystal's own cell, whose atoms were relaxed likewise, but on a k-mesh and with its symmetry kept. That widened the gap by 0.01 eV.", "At each structure's end our DFT code searched for a lower electronic state, with the net spin free. The atoms were held in that search, so it can miss a state that is lower only once they have moved. For the states that count it found none more than 0.03 eV lower.", "With r²SCAN, VASP also relaxed the states that are stable or nearly so in a larger supercell, of 168 atoms whose images lie 13.9 Å apart, and corrected them likewise. That changed their energies by −0.04 eV at +2, −0.03 eV at +1, +0.01 eV at 0, +0.01 eV at −1, −0.09 eV at −2 and −0.12 eV at −3. HSE06 wasn't run in that cell, and its energies at those charges are given the same changes. A still larger cell might move a level by up to as much again, either way. Any other charge takes the change of the nearest one that was repeated.", "As the Fermi level rises through the gap, the defect's charge goes from +2 to +1, then −1, then −3. (+2/+1) lies 0.06 eV above the valence-band top and 5.72 eV below the conduction-band bottom. (+1/−1) lies 3.03 eV above the valence-band top and 2.76 eV below the conduction-band bottom. It takes more than one electron at once, but there the charge 0 lies 0.09 eV higher, so near that a negative U isn't shown. (−1/−3) lies 4.64 eV above the valence-band top and 1.14 eV below the conduction-band bottom. It takes more than one electron at once (negative U), and there the charge −2 lies 0.13 eV higher.", "Counting from the valence-band top, the study from r²SCAN's energies, in HSE06's gap of 5.77 eV on r²SCAN's structure, has (+2/+1) at 0.20 eV; (+1/0) at 2.88 eV; (0/−1) at 2.88 eV; (−1/−2) at 4.67 eV; (−2/−3) at 4.67 eV.", "At a charge of +2, with one unpaired electron and 44% of the atoms' spin on one Au, it has 5 N at 2.14 to 2.57 Å. At a charge of +1, it has 2 N at 2.08 to 2.14 Å. At a charge of −1, it has 1 C at 2.03 Å. At a charge of −3, it has 1 C at 1.97 Å and 1 N at 2.11 Å, and one C atom has moved 1.3 Å away from it.", "The defect's own relaxation in HSE06 gained 0.06 eV at +3, 0.03 eV at +2, 0.02 eV at +1, 0.03 eV at 0, 0.02 eV at −1, 0.03 eV at −2, 0.03 eV at −3, 0.03 eV at −4 and 0.02 eV at −5.", "The following capture's numbers are only for information, and aren't settled, since one of its two states isn't counted as stable. At a charge of −1 the defect can capture a hole from the valence-band top, which frees 2.94 eV. The atoms then move, by 2.1 amu^½ Å in mass-weighted distance, and give 0.76 eV to phonons, so the emission peaks at 2.18 eV. Of that relaxation, 0.27 eV is the correction for the cell's size, mostly for the ions' polarisation beyond it. The motion and its forces are only those within the cell. By the forces that set off that motion, the phonons' mean energy is 102 meV, and so the Huang–Rhys factor is 7.5. That makes the band 0.66 eV wide at half its height in the cold, and 0.67 eV at 300 K. The two states' parabolas cross 1.6 eV up, which is the classical barrier to capture without light. Any error in HSE06's gap passes into these energies. This capture is at the level (0/−1), 2.94 eV above the valence-band top and 2.84 eV below the conduction-band bottom. That isn't among the levels above, since the state at a charge of 0 misses being stable by 0.09 eV where it comes nearest. In that state, with one unpaired electron and 70% of the atoms' spin on one Au and two N, it has 1 C at 2.11 Å and 1 N at 2.35 Å.", "At a charge of −5 at least one starting structure didn't settle, or moved atoms too far out for this cell, and is left out. Where Au has a partly filled d or f shell, its levels are less sure, since its starting structures and spins come from semilocal functionals, and a hybrid too can misplace such a shell. That near the valence-band top, and at so high a charge, (+2/+1) may not lie in the gap at all, given the error of the correction for the cell's size.", "In the study in r²SCAN, the last hole at a charge of +2 is bound hardly more deeply, if at all, than one that traps itself in the perfect crystal, which gains 0.30 eV with its self-interaction avoided. So it may belong or pass to the host, and that charge may not be stable. In the study in r²SCAN, the last electron at a charge of −3 is bound hardly more deeply, if at all, than one that traps itself in the perfect crystal, which gains 1.38 eV with its self-interaction avoided. So it may belong or pass to the host, and that charge may not be stable. HSE06 often makes so wide a gap too narrow, by a few tenths of an eV or, in the widest, by over 2 eV, so levels may lie further from one edge or both than is given, and one just inside the true gap may be missed."], "on DD-RSH-CAM": ["Our DFT code then relaxed the perfect cell and nine of the defect's structures in DD-RSH-CAM, on the same lattice. The perfect cell's atoms moved by up to 0.05 Å, which gained 0.36 eV, and the defect's structures were given the same moves beforehand. The valence-band top and the gap of 7.46 eV are DD-RSH-CAM's by our DFT code for the crystal's own cell, whose atoms were relaxed likewise, but on a k-mesh and with its symmetry kept. That widened the gap by 0.04 eV. DD-RSH-CAM's share of exact exchange falls from 100% at short range to 30% at long range, which is the inverse of the crystal's electronic permittivity, and is half way between at 0.4 Å.", "At each structure's end our DFT code searched for a lower electronic state, with the net spin free. The atoms were held in that search, so it can miss a state that is lower only once they have moved. For the states that count it found none more than 0.03 eV lower.", "With r²SCAN, VASP also relaxed the states that are stable or nearly so in a larger supercell, of 168 atoms whose images lie 13.9 Å apart, and corrected them likewise. That changed their energies by −0.04 eV at +2, −0.03 eV at +1, +0.01 eV at 0, +0.01 eV at −1, −0.09 eV at −2 and −0.12 eV at −3. DD-RSH-CAM wasn't run in that cell, and its energies at those charges are given the same changes. A still larger cell might move a level by up to as much again, either way. Any other charge takes the change of the nearest one that was repeated.", "As the Fermi level rises through the gap, the defect's charge goes from +3 to +2, then +1, then −1, then −3, then −5. (+3/+2) lies 0.08 eV above the valence-band top and 7.37 eV below the conduction-band bottom. (+2/+1) lies 0.76 eV above the valence-band top and 6.69 eV below the conduction-band bottom. (+1/−1) lies 4.15 eV above the valence-band top and 3.30 eV below the conduction-band bottom. It takes more than one electron at once, but there the charge 0 lies 0.06 eV higher, so near that a negative U isn't shown. (−1/−3) lies 5.78 eV above the valence-band top and 1.68 eV below the conduction-band bottom. It takes more than one electron at once, but there the charge −2 lies 0.09 eV higher, so near that a negative U isn't shown. (−3/−5) lies 7.43 eV above the valence-band top and 0.03 eV below the conduction-band bottom. It takes more than one electron at once (negative U), and there the charge −4 lies 0.45 eV higher.", "Counting from the valence-band top, the study from r²SCAN's energies, in HSE06's gap of 5.8 eV, has (+2/+1) at 0.20 eV; (+1/0) at 2.88 eV; (0/−1) at 2.88 eV; (−1/−2) at 4.67 eV; (−2/−3) at 4.67 eV. That puts (+2/+1) 5.57 eV, (+1/0) 2.90 eV, (0/−1) 2.89 eV, (−1/−2) 1.10 eV and (−2/−3) 1.10 eV below HSE06's conduction-band bottom.", "At a charge of +3, it has 4 N at 2.05 to 2.12 Å. At a charge of +2, with one unpaired electron and 48% of the atoms' spin on one Au, it has 5 N at 2.14 to 2.55 Å. At a charge of +1, it has 2 N at 2.12 to 2.20 Å and 1 C at 2.57 Å. At a charge of −1, it has 1 C at 2.03 Å. At a charge of −3, it has 1 C at 1.97 Å and 1 N at 2.10 Å, and one C atom has moved 1.2 Å away from it.", "The defect's own relaxation in DD-RSH-CAM gained 0.23 eV at +3, 0.16 eV at +2, 0.11 eV at +1, 0.10 eV at 0, 0.07 eV at −1, 0.10 eV at −2, 0.12 eV at −3, 0.11 eV at −4 and 0.11 eV at −5.", "The following capture's numbers are only for information, and aren't settled, since one of its two states isn't counted as stable. At a charge of −1 the defect can capture a hole from the valence-band top, which frees 4.09 eV. The atoms then move, by 2.2 amu^½ Å in mass-weighted distance, and give 0.86 eV to phonons, so the emission peaks at 3.24 eV. Of that relaxation, 0.27 eV is the correction for the cell's size, mostly for the ions' polarisation beyond it. The motion and its forces are only those within the cell. By the forces that set off that motion, the phonons' mean energy is 107 meV, and so the Huang–Rhys factor is 8.1. That makes the band 0.71 eV wide at half its height in the cold, and 0.72 eV at 300 K. The two states' parabolas cross 3.0 eV up, which is the classical barrier to capture without light. Any error in DD-RSH-CAM's gap passes into these energies. This capture is at the level (0/−1), 4.09 eV above the valence-band top and 3.36 eV below the conduction-band bottom. That isn't among the levels above, since the state at a charge of 0 misses being stable by 0.06 eV where it comes nearest. In that state, with one unpaired electron and 70% of the atoms' spin on one Au and two N, it has 2 C at 2.15 to 2.61 Å and 1 N at 2.42 Å.", "At a charge of −5 at least one starting structure didn't settle, or moved atoms too far out for this cell, and is left out. Where Au has a partly filled d or f shell, its levels are less sure, since its starting structures and spins come from semilocal functionals, and a hybrid too can misplace such a shell. That near the valence-band top, and at so high a charge, (+3/+2) may not lie in the gap at all, given the error of the correction for the cell's size. That near the conduction-band bottom, and at so high a charge, (−3/−5) may not lie in the gap at all, given the error of the correction for the cell's size. At a charge of −5 the correction for the cell's size is 7.6 eV. It takes the charge as a point, and hasn't been tested here at so high a charge, so what rests on that state is less sure than usual.", "In the study in r²SCAN, the last hole at a charge of +3 and +2 is bound hardly more deeply, if at all, than one that traps itself in the perfect crystal, which gains 0.30 eV with its self-interaction avoided. So it may belong or pass to the host, and those charges may not be stable. In the study in r²SCAN, the last electron at a charge of −3 and −5 is bound hardly more deeply, if at all, than one that traps itself in the perfect crystal, which gains 1.38 eV with its self-interaction avoided. So it may belong or pass to the host, and those charges may not be stable."]}, "run_times": ["HSE06 single point, with a search for lower states, in our DFT code, 2 runs (84 to 85 atoms): 262 to 897 s each on 8 vCPUs (AMD EPYC, Intel Xeon).", "HSE06 relaxation, with a search for lower states, in our DFT code, 10 runs (84 to 85 atoms): 236 to 1,787 s each on 8 vCPUs (AMD EPYC, Intel Xeon).", "HSE06 band edges of the host in our DFT code (14 atoms): 15 s on 16 vCPUs (AMD EPYC).", "HSE06 relaxation of the host's own cell in our DFT code (14 atoms): 46 s on 8 vCPUs (Intel Xeon).", "HSE06 band edges of the host in our DFT code (14 atoms): 40 s on 8 vCPUs (AMD EPYC).", "DD-RSH-CAM single point, with a search for lower states, in our DFT code, 2 runs (84 to 85 atoms): 283 to 1,198 s each on 8 vCPUs (AMD EPYC, Intel Xeon).", "DD-RSH-CAM relaxation, with a search for lower states, in our DFT code, 10 runs (84 to 85 atoms): 471 to 2,188 s each on 8 vCPUs (AMD EPYC, Intel Xeon).", "DD-RSH-CAM band edges of the host in our DFT code (14 atoms): 22 s on 16 vCPUs (AMD EPYC).", "DD-RSH-CAM relaxation of the host's own cell in our DFT code (14 atoms): 86 s on 8 vCPUs (AMD EPYC).", "DD-RSH-CAM band edges of the host in our DFT code (14 atoms): 120 s on 8 vCPUs (Intel Xeon).", "HSE06 single point of a reference in our DFT code (1 atoms): 36 s on 8 vCPUs (AMD EPYC).", "r²SCAN single point, with a search for lower states, in our DFT code, 7 runs (84 to 85 atoms): 35 to 193 s each on 8 vCPUs (AMD EPYC, Intel Xeon).", "r²SCAN single point of a reference in our DFT code (1 atoms): 6 s on 8 vCPUs (Intel Xeon).", "G₀W₀ of the host in our DFT code (14 atoms): 20 s on 16 vCPUs (Intel Xeon).", "G₀W₀ of a doped supercell in our DFT code, 3 runs (85 atoms): 46 to 99 s each on 16 vCPUs (AMD EPYC, Intel Xeon)."]}